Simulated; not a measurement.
{"formula": "BC9N2Br2Cl5F2", "space_group": "P-1", "property": "band gap", "method": {"name": "HSE06, without phonons or spin–orbit coupling, but for the values that name the coupling", "program": "dft", "known_error": ""}, "notes": ["Coordinates of k are in the reciprocal axes of the conventional cell."], "structure": {"cell": {"a": 8.784, "b": 9.033, "c": 9.602, "alpha": 97.52, "beta": 105.86, "gamma": 107.38}, "sites": [["B", "2i", 0.2339, 0.0172, 0.2896], ["C", "2i", 0.228, 0.7963, 0.0853], ["C", "2i", 0.3391, 0.7478, 0.0255], ["C", "2i", 0.3483, 0.675, 0.4552], ["C", "2i", 0.3777, 0.2478, 0.5249], ["C", "2i", 0.3964, 0.8999, 0.6766], ["C", "2i", 0.4424, 0.8104, 0.5757], ["C", "2i", 0.4623, 0.6388, 0.3935], ["C", "2i", 0.4851, 0.9666, 0.214], ["C", "2i", 0.5008, 0.8551, 0.1046], ["N", "2i", 0.3142, 0.9247, 0.1988], ["N", "2i", 0.3885, 0.1459, 0.4161], ["Br", "2i", 0.1195, 0.5583, 0.3782], ["Br", "2i", 0.3091, 0.1576, 0.9377], ["Cl", "2i", 0.0164, 0.712, 0.0219], ["Cl", "2i", 0.1908, 0.8464, 0.6668], ["Cl", "2i", 0.1961, 0.2347, 0.5579], ["Cl", "2i", 0.2846, 0.586, 0.8868], ["Cl", "2i", 0.42, 0.4869, 0.2489], ["F", "2i", 0.1429, 0.0906, 0.2008], ["F", "2i", 0.1347, 0.9146, 0.3503]], "relaxed_in": "r²SCAN+rVV10", "starting_structure": "a measured one from the Crystallography Open Database"}, "values": {"band_gap_eV": 2.08, "gap_type": "indirect", "valence_top_at": "zone-boundary point k = (0.5, 0, −0.5)", "conduction_bottom_at": "zone-boundary point k = (0.5, 0, 0)", "least_direct_gap_eV": 2.13, "least_direct_gap_at": "zone-boundary point k = (0.5, 0, −0.5)", "band_gap_with_spin_orbit_eV": 2.08}, "ground_state": {"method": "r²SCAN+rVV10", "program": "dft", "energy_above_hull_meV_per_atom": 133, "band_gap_eV": 1.62, "magnetic_order": "none"}, "notes_on_the_results": {"notes": ["Spin–orbit coupling doesn't change the gap in r²SCAN on this structure, and so is taken not to change HSE06's."]}, "run_times": {"this_property": ["HSE06 single point with band energies (42 atoms, 18 k-points, bands at 7 k-points): 51 s on 32 vCPUs (Intel Xeon).", "r²SCAN single point, 2 runs (42 atoms): 19 s (18 k-points) and 34 s (72 k-points) on 16 vCPUs (Intel Xeon).", "r²SCAN single point with band energies, 2 runs (42 atoms, 18 k-points): 34 s (bands at 77 k-points) and 60 s (bands at 59 k-points) on 16 vCPUs (Intel Xeon).", "r²SCAN+SOC single point with band energies (42 atoms, 18 k-points, with a search for the band edges over many further k-points): 48 s on 16 vCPUs (Intel Xeon).", "Together these used 79 vCPU-minutes.", "Of these, the runs added for a study of the band edges with spin–orbit coupling (methods run: r²SCAN, r²SCAN+SOC) used 52 vCPU-minutes.", "A calculation may also rest on runs that weren't added for it."]}}